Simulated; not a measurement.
{"formula": "Na3Pu3TeS8", "space_group": "R-3m", "property": "effective masses", "method": {"name": "r²SCAN without spin–orbit coupling or phonons, as the bare bands' conductivity masses, averaged over each edge's carriers at 300 K", "program": "The DFT code and BoltzTraP2 26.3.1"}, "notes": ["A carrier's mass is the harmonic mean over directions.", "The distance to the next band is the least at one k-point, among the states within 0.1 eV of the edge.", "A density-of-states mass is that of one band with both spins which would hold as many carriers.", "The moments are held in their order, which a real crystal may have lost at 300 K. Another order, even of nearly the same energy, can halve or double a heavy mass.", "Values are capped at 50 mₑ. A heavier mass is only rough, and the interpolation's noise can make it far too light.", "In reality an actinide's 5f bands are much changed by spin–orbit coupling and by correlation, which are left out, so the figures for any edge that is made of them are only a rough guide.", "Coordinates of k are in the reciprocal axes of the conventional cell.", "The remaining notes are on the crystal's structure and ground state.", "A partly filled 5f shell has several states in r²SCAN, and a calculation can end in one that is up to 0.1 eV per atom above the lowest, with another gap and another ranking of the magnetic orders.", "r²SCAN puts the filled 5f levels of plutonium too high and the empty ones too low, so the real gap may be much wider than r²SCAN's.", "With spin–orbit coupling a gap in r²SCAN is usually too narrow, so it needn't be nearer the real one than the gap without.", "r²SCAN can choose the wrong magnetic order, or give one to a crystal that really has none."], "caution": "Some of these results are doubtful; see the notes after them.", "values": {"electron_mass_mₑ": 11, "electron_masses_by_direction_mₑ": {"in the ab plane": 7.7, "along c": "over 50"}, "electron_density_of_states_mass_mₑ": 19, "effective_density_of_conduction_states_at_300_K_per_cm3": 2.1e+21, "conduction_bottom_at": "near k = (0.36, 0, 0.36)", "distance_to_the_next_conduction_band_of_its_spin_eV": 0.0, "distance_to_the_conduction_bottom_of_the_other_spin_eV": 0.27, "hole_mass_mₑ": "over 50", "hole_masses_by_direction_mₑ": {"in the ab plane": 45, "along c": "over 50"}, "hole_density_of_states_mass_mₑ": 20, "effective_density_of_valence_states_at_300_K_per_cm3": 2.3e+21, "valence_top_at": "near k = (0.36, 0, 0.36)", "distance_to_the_next_valence_band_of_its_spin_eV": 0.0, "distance_to_the_valence_top_of_the_other_spin_eV": 1.11}, "structure": {"cell": {"a": 8.118, "c": 19.798}, "sites": [["Na", "9d", 0.5, 0, 0.5], ["Pu", "9e", 0.5, 0, 0], ["Te", "3a", 0, 0, 0], ["S", "6c", 0, 0, 0.2562], ["S", "18h", 0.1593, 0.8407, 0.0742]], "relaxed_in": "r²SCAN", "starting_structure": "a calculated one from the Alexandria database"}, "ground_state": {"method": "r²SCAN", "program": "dft", "energy_above_hull_meV_per_atom": 30, "magnetic_order": "ferromagnetic", "kind_of_order_is_decided_in_this_method": false}, "notes_on_the_results": {"notes": ["Electrons, whose edge lies at a point near k = (0.36, 0, 0.36): 7.68 mₑ in the ab plane and 160 along c, with a harmonic mean of 11.3. Their density-of-states mass, that of one band with both spins which would hold as many carriers as all their valleys do, is 19.2 mₑ. At the edge's own wavevector, the next band of its spin lies 0.05 eV higher. Among the states within 0.1 eV of the edge, that vertical distance falls to zero. The other spin's edge lies about 0.27 eV higher.", "Holes, whose edge lies at a point near k = (0.36, 0, 0.36): 44.6 mₑ in the ab plane and 820 along c, with a harmonic mean of 65. Their density-of-states mass, that of one band with both spins which would hold as many carriers as all their valleys do, is 20.3 mₑ. At the edge's own wavevector, the next band of its spin lies 0.12 eV lower. Among the states within 0.1 eV of the edge, that vertical distance falls to zero. The other spin's edge lies about 1.11 eV lower.", "HSE06 puts the conduction bottom at zone-boundary point k = (0.5, 0, 0.5), so the electrons' masses may differ from these.", "HSE06 puts the valence top at zone-boundary point k = (0, 0.5, 1), so the holes' masses may differ from these.", "The gap of these bands, 0.78 eV, is well under HSE06's, 2.01, so their edges may be other states than the real ones, or have other shapes.", "The remaining notes are on the crystal's structure and ground state.", "The ground state's moments on plutonium are the spins alone, without the orbital moments that spin–orbit coupling brings. The real moments on plutonium, and their order, may be quite different, or they may vanish.", "The magnetic order is undecided, since the lowest states are too close to rank with confidence."], "on_the_method": {"known_error": "We have no test on magnets or on bands as narrow as its electrons' and holes', whose masses depend strongly on the functional, and whose real carriers often hop as small polarons."}}, "run_times": {"this_property": ["r²SCAN single point with band energies, 6 runs (15 atoms, 128 k-points, spin-polarised): from 21 s (bands at 19 k-points) to 3.8 min (bands at 320 k-points) on 16 vCPUs, summing to 7.2 min.", "BoltzTraP2, band interpolation and Boltzmann transport (15 atoms, 15 bands, 377 irreducible k-points): 9 s on 4 vCPUs (AMD EPYC).", "Together these used 1.9 vCPU-hours."]}}